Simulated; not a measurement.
{"material": "amorphous SiO₂/largely crystalline HfO₂ with an oxide layer of 50% Mg and 50% Nb, at 10.9×10¹⁴ cations/cm²", "family": "thinner and thicker dipole layers between amorphous silica and largely crystalline hafnia", "design": {"dopant": "Mg", "codopant": "Nb", "share": 50, "cations": 12}, "added_cations_1e14_per_cm2": {"Mg": 5.44, "Nb": 5.44}, "method": "Learned potentials made this structure. NEP89 quenched the two films, and PET-MAD relaxed them, and then, with every mass set to 25 u, melted the middle of the stack at 5000 K, held it at 3200 K for 4.5 ps, cooled it to 1400 K in 9 ps and then to 100 K, and relaxed it. r²SCAN at 500 eV (PAW, Γ point, dipole correction) then relaxed it for up to 12 steps, towards 0.12 eV/Å. Atoms tagged 0 stayed where the potentials put them, and those tagged 2 moved as one body. The undoped stacks' and crystalline oxides' values were calculated beforehand in the DFT code, with the same PAW files. A threshold shift is the vacuum step of a blank, which is the same stack with a layer of HfO₂, less this stack's. The blank's layer has as many cations as this one. What HSE06 adds to the blank is taken from a blank with eight. No cell was tested for whether bonds still join the silica to the hafnia.", "check_against_measurements": "At this dose the method failed its check. With La, Al and Y, mean shifts from the blank were 0.37 V off, where predicting no shift gives 0.29, though the three came out in the measured order. From the stack with no layer, which wasn't the check's zero, they were 0.20 V off. The measured values were interpolated or scaled from other doses, and the other elements and quantities are unchecked at this one. Measured with Mg alone, in other stacks: −0.2 V (Ritzenthaler et al., ICICDT 2015) and −0.5 V (Sato et al., VLSI Symposium 2008), both at unknown doses. No measured shift was compared for Nb.", "limits": "There is no silicon channel, gate metal or fixed charge, and the layer was put at the interface by hand. The potentials have no explicit long-range electrostatics. PET-MAD's energies favour large dipoles more than r²SCAN's do, so it probably exaggerates differences between layers. The slab's free faces can set its gap. The melt's height is fixed by an assumed volume for each oxide, which the added thickness mostly repeats.", "note": "This is one small glass. Its step scatters from glass to glass by 0.6 to 1.2 V, depending on the layer, so only the mean of many is a prediction. A state's shares are as the DFT code divides it among the atoms, and another division would give other shares.", "zero_of_the_shifts": "The blank only adds HfO₂ to HfO₂, which should shift nothing, yet its vacuum step lies 0.41 ± 0.05 V from that of the stack with no layer, for an unknown cause. So the zero of these shifts is unsure by about that much, and those from the blank were mostly more negative than the measured ones. This layer's mean shift is negative from the blank and positive from the stack with no layer, so the calculation doesn't show which way it moves a threshold.", "threshold_shift_of_all_cells_V": {"mean": -0.16, "standard_error": 0.075, "cells": 128, "mean_from_the_stack_with_no_layer": 0.25}, "r2SCAN": {"vacuum_step_hafnia_less_silica_eV": 0.064, "slab_gap_eV": 2.88, "highest_filled_state_shares": {"O": 0.95, "Si": 0.0, "Hf": 0.05, "Nb": 0.0, "Mg": 0.0}, "lowest_empty_state_shares": {"O": 0.33, "Si": 0.03, "Hf": 0.0, "Nb": 0.63, "Mg": 0.0}, "threshold_shift_V": -1.72, "largest_force_left_eV_per_angstrom": 0.111, "dopants": {"Mg": {"effective_coordination_number": 4.33, "oxygen_bond_angstrom": 2.024, "share_of_its_oxygens_on_Si": 0.48, "share_of_its_oxygens_on_Hf": 0.48}, "Nb": {"effective_coordination_number": 4.67, "oxygen_bond_angstrom": 1.919, "share_of_its_oxygens_on_Si": 0.3, "share_of_its_oxygens_on_Hf": 0.56}}, "Si_O_Si_bridges": 38, "oxygens_on_one_Si": 20, "O_O_bonds": 0}, "structure_from_the_learned_potentials": {"cell_angstrom": [10.5, 10.5, 30.0], "elements": "O O O O O O O O Si O Si O O O Si O Si O O Si O Si O O Si Si Si O O O Si O O O Si O Si O O O Si O O O O O O O O Si Si Si Si O Si O O O O Si O O Si O Si O Si O O O Si Si Hf O O Hf Hf O O O O Hf O O O O O Hf O Hf O O O O Hf O O Hf O Hf O Hf O O O O O O Hf O O O O Hf Hf Hf O Hf O O Hf O O O Hf O Hf O O O Hf Hf O O Hf O Hf O O O Hf O Hf O Nb O O Mg Mg Nb O O O O O O O O O Mg Nb O Mg O Nb O O O O O Nb O Nb O O Mg Mg", "tags": "001010101101101100101000000111100101010101101000101000101111001110101011212122221212212111121121211212122211222212112122112122122122112111121211111111111111111111111111111111111", "positions_angstrom": [[5.346, 7.885, 5.482], [6.791, 5.822, 5.883], [7.069, 4.759, 9.793], [0.037, 2.566, 6.698], [5.413, 1.068, 17.303], [3.437, 4.273, 8.117], [7.307, 8.883, 12.192], [1.665, 0.792, 5.73], [3.245, 9.124, 11.043], [1.229, 9.813, 19.073], [1.586, 2.216, 6.492], [8.37, 6.507, 11.419], [1.068, 2.913, 14.146], [2.336, 8.826, 7.229], [8.83, 0.336, 9.13], [1.59, 3.243, 9.978], [7.77, 0.373, 6.331], [4.191, 5.452, 5.859], [6.046, 6.516, 11.786], [1.474, 7.513, 7.705], [7.146, 4.088, 12.311], [8.383, 5.905, 6.152], [7.542, 0.557, 7.927], [5.347, 9.317, 7.679], [9.937, 8.491, 5.942], [5.214, 8.133, 8.793], [2.143, 9.734, 5.868], [3.339, 8.131, 12.332], [3.978, 8.395, 9.786], [3.943, 0.073, 11.348], [0.492, 8.604, 10.112], [5.153, 6.782, 7.878], [8.458, 3.424, 8.018], [0.414, 5.19, 12.108], [2.932, 2.97, 8.932], [5.849, 1.871, 11.682], [5.375, 6.476, 6.281], [7.95, 0.68, 10.428], [8.534, 5.994, 7.778], [1.709, 9.537, 10.651], [9.028, 3.075, 6.52], [9.199, 4.974, 14.536], [4.084, 9.745, 15.891], [8.937, 9.77, 6.032], [5.534, 6.195, 19.299], [9.098, 7.178, 5.406], [3.725, 9.862, 5.426], [1.899, 6.135, 6.925], [9.715, 9.444, 9.44], [8.52, 4.809, 8.888], [10.416, 8.67, 15.698], [2.922, 4.879, 6.686], [5.168, 9.394, 6.05], [10.449, 7.977, 7.397], [6.198, 4.933, 11.181], [0.84, 8.941, 5.163], [6.577, 7.996, 9.742], [10.125, 1.397, 9.144], [10.496, 7.626, 11.266], [0.213, 2.266, 10.404], [6.382, 10.398, 5.617], [2.355, 1.893, 7.879], [9.938, 6.085, 11.193], [4.093, 2.286, 9.787], [4.094, 0.908, 16.34], [8.192, 1.866, 5.823], [4.334, 1.642, 11.262], [2.261, 3.598, 5.895], [1.386, 7.456, 9.287], [8.988, 4.465, 5.668], [5.382, 8.641, 15.684], [7.183, 7.657, 11.257], [3.86, 2.463, 24.411], [1.562, 0.68, 21.225], [2.571, 4.216, 24.781], [0.527, 6.064, 20.354], [1.194, 4.215, 23.312], [0.072, 9.465, 23.015], [7.852, 5.958, 22.821], [7.846, 9.46, 22.82], [9.022, 4.068, 20.158], [3.857, 9.463, 24.412], [3.369, 8.526, 18.6], [5.325, 5.964, 23.014], [5.011, 7.713, 24.833], [1.903, 3.672, 18.469], [2.598, 9.463, 22.829], [5.883, 5.719, 17.376], [6.648, 7.794, 20.984], [7.244, 2.324, 17.067], [2.785, 0.807, 17.286], [7.816, 7.712, 24.773], [3.801, 2.07, 19.924], [1.386, 7.739, 21.171], [1.194, 7.716, 23.313], [0.409, 1.826, 19.132], [2.566, 0.713, 24.783], [2.39, 9.416, 20.671], [9.251, 6.783, 20.639], [3.862, 5.963, 24.409], [1.561, 8.254, 15.675], [6.446, 4.215, 23.306], [8.648, 0.932, 17.53], [10.257, 7.716, 24.837], [5.013, 4.214, 24.834], [2.568, 7.716, 24.785], [8.273, 1.089, 13.149], [1.216, 4.258, 21.099], [9.105, 9.463, 24.404], [2.602, 5.967, 22.828], [0.075, 2.465, 23.015], [5.321, 9.465, 23.017], [0.104, 9.784, 16.908], [9.107, 2.464, 24.405], [7.553, 5.833, 20.375], [5.228, 8.206, 19.267], [5.008, 0.714, 24.836], [1.958, 2.487, 20.37], [7.815, 0.716, 24.769], [10.255, 0.714, 24.833], [7.823, 9.552, 20.671], [8.956, 0.812, 20.403], [7.818, 4.216, 24.782], [2.719, 5.321, 13.434], [6.438, 0.715, 23.304], [7.849, 2.472, 22.821], [4.35, 6.295, 13.131], [0.078, 5.966, 23.02], [10.26, 4.213, 24.835], [6.546, 0.769, 21.184], [1.192, 0.715, 23.311], [9.107, 5.962, 24.407], [4.355, 9.767, 20.441], [7.79, 5.868, 18.265], [6.441, 7.715, 23.303], [5.801, 3.788, 16.973], [7.9, 2.592, 20.766], [8.815, 3.645, 17.108], [9.177, 9.089, 19.324], [2.6, 2.461, 22.83], [2.161, 9.442, 17.331], [5.322, 2.465, 23.016], [5.325, 0.943, 19.515], [6.65, 4.19, 21.203], [1.848, 1.593, 13.245], [6.528, 9.7, 19.071], [4.549, 7.664, 14.629], [2.837, 8.764, 14.225], [0.703, 4.884, 14.085], [7.772, 2.002, 11.755], [3.298, 2.463, 12.252], [3.951, 1.979, 15.17], [0.823, 1.401, 11.638], [10.365, 5.476, 18.368], [5.536, 7.808, 17.11], [7.256, 2.837, 14.988], [2.027, 6.446, 18.933], [9.807, 5.227, 9.776], [9.608, 7.396, 16.358], [8.009, 9.624, 13.815], [2.012, 5.247, 17.55], [5.45, 4.992, 14.231], [10.128, 3.504, 18.583], [0.753, 5.214, 16.077], [7.396, 4.496, 14.321], [6.641, 9.384, 15.157], [3.736, 5.323, 16.733], [9.778, 9.135, 14.356], [4.585, 4.716, 11.353], [9.367, 2.926, 11.04], [9.215, 5.602, 16.75], [7.326, 5.777, 15.845], [9.91, 0.197, 18.69], [6.817, 2.322, 19.082], [2.049, 0.004, 14.039], [2.409, 4.366, 11.726], [4.404, 3.827, 15.508]]}, "structure_after_r2SCAN": {"cell_angstrom": [10.5, 10.5, 30.0], "elements": "O O O O O O O O Si O Si O O O Si O Si O O Si O Si O O Si Si Si O O O Si O O O Si O Si O O O Si O O O O O O O O Si Si Si Si O Si O O O O Si O O Si O Si O Si O O O Si Si Hf O O Hf Hf O O O O Hf O O O O O Hf O Hf O O O O Hf O O Hf O Hf O Hf O O O O O O Hf O O O O Hf Hf Hf O Hf O O Hf O O O Hf O Hf O O O Hf Hf O O Hf O Hf O O O Hf O Hf O Nb O O Mg Mg Nb O O O O O O O O O Mg Nb O Mg O Nb O O O O O Nb O Nb O O Mg Mg", "tags": "001010101101101100101000000111100101010101101000101000101111001110101011212122221212212111121121211212122211222212112122112122122122112111121211111111111111111111111111111111111", "positions_angstrom": [[5.346, 7.885, 5.482], [6.791, 5.822, 5.883], [7.041, 4.783, 9.736], [0.037, 2.566, 6.698], [5.103, 1.208, 16.965], [3.437, 4.273, 8.117], [7.107, 8.941, 12.1], [1.665, 0.792, 5.73], [3.144, 9.193, 10.948], [0.857, 9.958, 18.791], [1.586, 2.216, 6.492], [8.321, 6.582, 11.394], [0.915, 2.981, 14.167], [2.336, 8.826, 7.229], [8.798, 0.355, 9.144], [1.567, 3.264, 9.939], [7.77, 0.373, 6.331], [4.191, 5.452, 5.859], [5.961, 6.547, 11.683], [1.474, 7.513, 7.705], [7.018, 4.134, 12.216], [8.383, 5.905, 6.152], [7.542, 0.557, 7.927], [5.347, 9.317, 7.679], [9.937, 8.491, 5.942], [5.214, 8.133, 8.793], [2.143, 9.734, 5.868], [3.091, 8.155, 12.197], [3.973, 8.437, 9.766], [3.843, 0.102, 11.371], [0.435, 8.629, 10.056], [5.153, 6.782, 7.878], [8.458, 3.424, 8.018], [0.335, 5.242, 12.103], [2.932, 2.97, 8.932], [5.791, 1.845, 11.714], [5.375, 6.476, 6.281], [7.894, 0.726, 10.41], [8.534, 5.994, 7.778], [1.639, 9.631, 10.479], [9.028, 3.075, 6.52], [8.946, 5.026, 14.416], [3.815, 9.85, 15.599], [8.937, 9.77, 6.032], [5.122, 6.282, 19.027], [9.098, 7.178, 5.406], [3.725, 9.862, 5.426], [1.899, 6.135, 6.925], [9.629, 9.43, 9.406], [8.52, 4.809, 8.888], [10.107, 8.725, 15.502], [2.922, 4.879, 6.686], [5.168, 9.394, 6.05], [10.449, 7.977, 7.397], [6.1, 4.966, 11.079], [0.84, 8.941, 5.163], [6.592, 7.995, 9.668], [10.124, 1.375, 9.181], [10.47, 7.678, 11.246], [0.203, 2.268, 10.438], [6.382, 10.398, 5.617], [2.355, 1.893, 7.879], [9.882, 6.148, 11.186], [4.088, 2.255, 9.764], [3.791, 0.986, 16.052], [8.192, 1.866, 5.823], [4.274, 1.67, 11.275], [2.261, 3.598, 5.895], [1.361, 7.452, 9.284], [8.988, 4.465, 5.668], [5.122, 8.75, 15.467], [7.114, 7.684, 11.206], [3.292, 2.612, 24.165], [1.012, 0.815, 20.99], [2.003, 4.365, 24.535], [0.032, 6.212, 20.221], [0.626, 4.364, 23.065], [-0.496, 9.614, 22.768], [7.284, 6.107, 22.574], [7.278, 9.609, 22.574], [8.502, 4.201, 19.973], [3.288, 9.612, 24.166], [2.99, 8.506, 18.115], [4.757, 6.113, 22.767], [4.442, 7.862, 24.586], [1.569, 3.766, 18.313], [2.03, 9.612, 22.582], [5.547, 5.823, 17.12], [6.123, 7.941, 20.74], [6.899, 2.435, 16.825], [2.53, 0.937, 17.051], [7.248, 7.861, 24.526], [3.363, 2.159, 19.762], [0.814, 7.944, 20.948], [0.625, 7.865, 23.067], [-0.02, 1.965, 18.919], [1.997, 0.862, 24.536], [1.869, 9.582, 20.482], [8.737, 6.943, 20.412], [3.294, 6.112, 24.163], [1.232, 8.274, 15.508], [5.877, 4.364, 23.06], [8.254, 1.017, 17.272], [9.689, 7.865, 24.59], [4.444, 4.363, 24.587], [2.0, 7.865, 24.538], [8.274, 1.116, 13.095], [0.669, 4.358, 20.876], [8.537, 9.612, 24.158], [2.034, 6.116, 22.581], [-0.494, 2.614, 22.769], [4.753, 9.614, 22.77], [-0.254, 9.934, 16.617], [8.539, 2.613, 24.158], [7.057, 5.963, 20.167], [4.767, 8.287, 18.98], [4.44, 0.864, 24.589], [1.525, 2.625, 20.198], [7.247, 0.865, 24.523], [9.687, 0.863, 24.587], [7.342, 9.68, 20.415], [8.441, 0.967, 20.122], [7.25, 4.366, 24.536], [2.654, 5.275, 13.403], [5.87, 0.864, 23.057], [7.281, 2.621, 22.574], [4.18, 6.38, 12.936], [-0.491, 6.115, 22.774], [9.691, 4.362, 24.589], [6.004, 0.894, 20.915], [0.624, 0.864, 23.065], [8.538, 6.111, 24.16], [3.804, 9.844, 20.072], [7.408, 5.961, 18.059], [5.873, 7.864, 23.057], [5.482, 3.924, 16.53], [7.357, 2.733, 20.528], [8.453, 3.775, 16.934], [8.776, 9.24, 19.124], [2.032, 2.61, 22.583], [1.794, 9.598, 17.058], [4.754, 2.614, 22.769], [4.854, 1.051, 19.222], [6.107, 4.322, 20.957], [1.854, 1.691, 13.384], [6.062, 9.808, 18.819], [4.322, 7.726, 14.44], [2.524, 8.765, 14.072], [0.46, 4.908, 14.062], [7.722, 2.046, 11.744], [3.246, 2.534, 12.212], [3.549, 2.053, 14.853], [0.856, 1.515, 11.7], [10.018, 5.606, 18.253], [5.266, 7.908, 16.874], [7.043, 2.8, 14.739], [1.713, 6.467, 18.96], [9.781, 5.268, 9.784], [9.266, 7.53, 16.252], [7.797, 9.712, 13.687], [1.685, 5.384, 17.494], [5.252, 5.081, 14.013], [9.693, 3.662, 18.474], [0.413, 5.357, 15.997], [7.138, 4.531, 14.243], [6.384, 9.502, 14.964], [3.367, 5.43, 16.568], [9.519, 9.041, 14.1], [4.476, 4.783, 11.178], [9.329, 2.946, 11.011], [8.894, 5.732, 16.588], [7.051, 5.938, 15.635], [9.502, 0.332, 18.464], [6.331, 2.46, 18.806], [1.728, 0.032, 14.053], [2.298, 4.341, 11.682], [3.941, 4.038, 15.163]]}, "run_times": ["melt and quench of 2 cells with the learned potential PET-MAD, 64 runs (177 atoms): 2,523 to 6,088 s each on 4 vCPUs (AMD EPYC, Intel Xeon).", "r²SCAN relaxation, 128 runs (177 atoms): 108 to 919 s each on 16 vCPUs (AMD EPYC, Intel Xeon).", "HSE06 single point, 4 runs (177 atoms): 481 to 632 s each on 16 vCPUs (AMD EPYC)."]}